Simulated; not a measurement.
{"formula": "Sc2RuAuC", "space_group": "P4/mmm", "property": "plasma frequency and Fermi velocity", "method": {"name": "r²SCAN", "program": "The DFT code and BoltzTraP2 26.3.1", "known_error": "In our tests on 28 metals, its plasma frequencies missed the measured ones by 13% in the median and were mostly too high, most of all in the magnets Fe and FeSn, at 1.7 and 2.6 times the measured."}, "notes": ["BoltzTraP2 interpolated the bands from 4080 irreducible k-points. The sums over the Fermi surface are at 300 K, without spin–orbit coupling. The plasma frequency is Drude's, unscreened. All electrons are taken to have one mean free path λ, which isn't calculated. Correlations that make electrons heavier are left out."], "structure": {"cell": {"a": 4.544, "c": 3.868}, "sites": [["Sc", "2e", 0, 0.5, 0.5], ["Ru", "1a", 0, 0, 0], ["Au", "1c", 0.5, 0.5, 0], ["C", "1b", 0, 0, 0.5]], "relaxed_in": "r²SCAN", "starting_structure": "a calculated one from the Alexandria database"}, "values": {"plasma_frequency_eV": 4.04, "rms_fermi_velocity_1e5_m_per_s": 4.18, "resistivity_times_mean_free_path_1e-16_ohm_m2": 14.0, "lowest_plasma_frequency_eV": 3.58, "highest_plasma_frequency_eV": 4.84, "resistivity_times_mean_free_path_along_best_axis_1e-16_ohm_m2": 9.91, "resistivity_times_mean_free_path_along_worst_axis_1e-16_ohm_m2": 17.6}, "ground_state": {"method": "r²SCAN", "program": "dft", "energy_above_hull_meV_per_atom": 39, "magnetic_order": "none"}, "notes_on_the_results": {"notes": ["The plasma frequency is 3.58 eV in the ab plane and 4.84 along c, with a root mean square of 4.04. On their own k-mesh, these sums have 0.57 states per eV and atom at the Fermi level.", "The resistivity times λ is 17.6 × 10⁻¹⁶ Ω m² in the ab plane and 9.91 along c, with a harmonic mean of 14.0."]}, "run_times": {"this_property": ["r²SCAN single point with band energies, 6 runs (5 atoms, 504 k-points): from 7 s (bands at 237 k-points) to 16 s (bands at 320 k-points) on 4 vCPUs (AMD EPYC), summing to 73 s.", "r²SCAN single point with band energies, 4 runs (5 atoms, 504 k-points): from 7 s (bands at 585 k-points) to 13 s (bands at 2,040 k-points) on 16 vCPUs (AMD EPYC), summing to 40 s.", "BoltzTraP2, band interpolation and Boltzmann transport, 4 runs (5 atoms, 6 bands): from 7 s (100 irreducible k-points) to 20 s (1,518 irreducible k-points) on 4 vCPUs (Intel Xeon), summing to 45 s.", "BoltzTraP2, band interpolation and Boltzmann transport (5 atoms, 6 bands, 4,080 irreducible k-points): 71 s on 32 vCPUs (AMD EPYC).", "Together these used 56 vCPU-minutes."]}}